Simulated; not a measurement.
{"formula": "Sr2Pd6BiSb", "space_group": "C2/m", "property": "optical response and colour of a metal", "method": {"name": "r²SCAN", "program": "dft", "known_error": "In our tests on 21 metals, its reflectance near 633 nm missed the measured one by 4 percentage points in the median, but by 19 to 28 in copper, TiN and AuAl₂, and in an earlier test by 38 in VN."}, "notes": ["The spectrum is that of independent particles, without local fields or spin–orbit coupling. The free electrons' damping isn't calculated, but taken as 0.1 eV. The transitions between bands are smeared by 0.1 eV, and their lifetimes, which would smooth peaks and dips, are left out.", "A reflectance is a flat surface's at normal incidence, and the colour is that of its mirror reflection in daylight. They and ε are means over polarisations. The film is free-standing and has that mean ε, and the sunlight is AM1.5G. The sphere is far smaller than the wavelength, and a value for a range is a mean over photon energy.", "The lowest plasmon is taken as the first energy at which ε₁ rises through zero with an ε₂ under 2, or under 5 if that zero is sharp."], "structure": {"cell": {"a": 12.65, "b": 5.593, "c": 8.991, "beta": 133.4}, "sites": [["Sr", "4i", 0.2483, 0, 0.7784], ["Pd", "4i", 0.2515, 0, 0.411], ["Pd", "8j", 0.0045, 0.2509, 0.2598], ["Bi", "2a", 0, 0, 0], ["Sb", "2d", 0, 0.5, 0.5]], "relaxed_in": "r²SCAN", "starting_structure": "a calculated one from the Alexandria database"}, "values": {"unscreened_plasma_energy_of_free_electrons_eV": 3.5, "least_unscreened_plasma_energy_over_polarisations_eV": 3.17, "polarisation_of_plasmon_and_onset": "in the direction in which the crystal conducts best", "lowest_plasmon_eV": null, "interband_onset_eV": null, "reflectance_percent": {"450 nm": 50, "550 nm": 51, "633 nm": 52, "650 nm": 52}, "permittivity_at_633_nm": {"ε1": -1.6, "ε2": 16}, "interband_ε2": {"0.5 eV": 32, "0.75 eV": 19, "1 eV": 19, "1.25 eV": 24, "1.5 eV": 22, "2 eV": 16, "3 eV": 9.6, "5 eV": 4.4}, "plasmonic_quality_−ε1/ε2_at_633_nm": 0.1, "colour_CIELAB": {"L*": 77, "a*": 1, "b*": 1, "C*": 1}, "sunlight_absorbed_by_an_opaque_piece_percent": 47, "daylight_through_a_10_nm_film_percent": 31, "width_of_hyperbolic_range_eV": 0.0, "absorption_of_a_small_sphere_in_water_um2_per_um3": {"400 to 700 nm": 20, "700 to 1350 nm": 7.0}, "mean_interband_ε2_from_800_to_2500_nm": 22}, "ground_state": {"method": "r²SCAN", "program": "dft", "energy_above_hull_meV_per_atom": 72, "magnetic_order": "none"}, "notes_on_the_results": {"notes": ["The free electrons' plasma energy is 3.50 eV (3.7 along b, 3.6 nearly perpendicular to the bc plane and 3.2 at 8° from c). The plasmon is given for light polarised in the direction in which the crystal conducts best. That polarisation's ε₁ first rises through zero at 0.98 eV, but with an ε₂ of 14 that is too damped to count as a plasmon. That polarisation has no plasmon up to 24 eV.", "Up to 8 eV, the mean ε₂ of the transitions between bands has a local peak of 24 at 1.3 eV. For light polarised in the direction in which the crystal conducts best, the ε₂ of the transitions between bands is already over 1 at 0.3 eV, the lowest energy that is looked at, so no onset is given.", "At 633 nm, by axis, ε is −10 + 20i at 3° from c, 1.6 + 14i along b and 3.7 + 16i nearly perpendicular to the bc plane. Depending on the polarisation, the reflectance runs from 45 to 65%, a contrast of 20 points.", "The absorption of a small sphere of it in water has no strong, clear peak between 0.5 and 5 eV, but rises to 78 μm² per μm³ by 5 eV. The sphere's plasmon needs ε₁ near −3.5 and a small ε₂.", "From 4.56 eV to 8 eV, the highest that is looked at, ε₁ is negative for one polarisation and positive for another, and that is the widest of several such stretches. But to count as hyperbolic it has to be larger in size than ε₂ in both, and no such range is 0.05 eV wide. Within that stretch it comes nearest at 5.34 eV, where ε is −1.0 + 4.0i at 4° from c and 0.91 + 3.6i nearly perpendicular to the bc plane."]}, "run_times": {"this_property": ["r²SCAN single point with independent-particle optics (10 atoms, 256 k-points, 128-point k-mesh for the optics, 185 bands, k·p interpolation between the k-points): 4.1 min on 4 vCPUs (AMD EPYC)."]}}